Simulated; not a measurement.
{"formula": "Ca3Ce2TiAs6", "space_group": "C2/m", "property": "band gap", "method": {"name": "HSE06, without phonons or spin–orbit coupling, but for the values that name the coupling", "program": "dft", "known_error": "In our three tests on gaps that end in an empty f level, HSE06 without spin–orbit coupling lay 0 to 1.1 eV above the measured optical gap."}, "notes": ["Coordinates of k are in the reciprocal axes of the conventional cell.", "The remaining notes are on the crystal's structure and ground state.", "r²SCAN leaves the 4f electron of trivalent Ce at the Fermi level, which can make an insulator a metal. A partly filled 4f shell has several states in r²SCAN, and a calculation can end in one that is up to 0.1 eV per atom above the lowest."], "caution": "The crystal's structure or ground state is in some doubt; see the notes after the results.", "values": {"band_gap_eV": 0.53, "gap_type": "indirect", "valence_top_at": "Γ", "conduction_bottom_at": "zone-boundary point k = (0, 1, 0)", "least_direct_gap_eV": 1.02, "least_direct_gap_at": "Γ", "band_gap_with_spin_orbit_eV": 0.51}, "structure": {"cell": {"a": 7.117, "b": 12.336, "c": 7.197, "beta": 109.41}, "sites": [["Ca", "2a", 0, 0, 0], ["Ca", "4g", 0, 0.3297, 0], ["Ce", "4h", 0, 0.1661, 0.5], ["Ti", "2d", 0, 0.5, 0.5], ["As", "4i", 0.2642, 0, 0.727], ["As", "8j", 0.2319, 0.3434, 0.7267]], "relaxed_in": "r²SCAN", "starting_structure": "a calculated one from the Alexandria database"}, "ground_state": {"method": "r²SCAN", "program": "dft", "energy_above_hull_meV_per_atom": 39, "band_gap_eV": 0.44, "magnetic_order": "none"}, "notes_on_the_results": {"notes": ["The gap with spin–orbit coupling is HSE06's, less the 0.02 eV that the coupling takes from the gap in r²SCAN on this structure.", "The remaining notes are on the crystal's structure and ground state.", "Its Ce comes out tetravalent, with no moment, which is doubtful in a compound without N, O, F or Cl: in our tests Ce was trivalent in all 30 such compounds that had a gap and a measured structure, though most of their formulas ask for that. So the real crystal, if it exists, may have moments on Ce, and then a narrower gap or none, whatever the method's usual error."]}, "run_times": {"this_property": ["HSE06 single point with band energies (12 atoms, 4×4×4 k-mesh, bands at 2 k-points): 3.2 min on 16 vCPUs (Intel Xeon).", "r²SCAN+SOC single point with band energies (12 atoms, 60 k-points, with a search for the band edges over many further k-points): 47 s on 16 vCPUs (Intel Xeon).", "Together these used 64 vCPU-minutes.", "Of these, the runs added for a study of the band edges with spin–orbit coupling (methods run: r²SCAN+SOC) used 13 vCPU-minutes.", "A calculation may also rest on runs that weren't added for it."]}}